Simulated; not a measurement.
{"formula": "BaAuF4", "space_group": "I4/mcm", "property": "Bader charges", "method": {"name": "r²SCAN, with Bader's analysis of the density", "program": "our DFT code", "known_error": "In our tests on over 100 crystals, our DFT code's and VASP's mean charges of an element differed by 0.01 e in the median, and by about 0.3 e at most, in perchlorates, where our DFT code's match a calculation with all the electrons."}, "notes": ["A Bader charge is not an oxidation state: in a salt it's usually smaller, and in an alloy it also counts how the atoms share the space.", "Our own script averages the atoms' charges, and gives any maximum of the density on a bond between two like atoms of a non-metal or metalloid to those atoms.", "The values leave out spin–orbit coupling.", "The remaining notes are on the crystal's structure and ground state.", "With spin–orbit coupling a gap in r²SCAN is usually too narrow, so it needn't be nearer the real one than the gap without.", "r²SCAN can choose the wrong magnetic order, or give one to a crystal that really has none."], "caution": "The crystal's structure or ground state is in some doubt; see the notes after the results.", "values": {"mean_charges_e": {"Ba": 1.75, "Au": 1.16, "F": -0.73}, "mean_basin_volumes_Å3": {"Ba": 23.8, "Au": 21.3, "F": 15.4}}, "structure": {"cell": {"a": 6.178, "c": 11.395}, "sites": [["Ba", "4a", 0, 0, 0.25], ["Au", "4d", 0, 0.5, 0], ["F", "16l", 0.1732, 0.6732, 0.1288]], "relaxed_in": "r²SCAN", "starting_structure": "a calculated one from the Alexandria database"}, "ground_state": {"method": "r²SCAN", "program": "our DFT code", "energy_above_hull_meV_per_atom": 71, "magnetic_order": "antiferromagnetic"}, "notes_on_the_results": {"notes": ["The remaining notes are on the crystal's structure and ground state.", "Without a U, the gap in r²SCAN of a compound with moments on an open d shell can be several times too narrow."]}, "run_times": {"this_property": ["Our DFT code, r²SCAN single point with Bader charges (24 atoms, 100 k-points, spin-polarised): 19 s on 16 vCPUs (AMD EPYC)."]}}